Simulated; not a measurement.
{"formula": "Sr3Ga2N4", "space_group": "Pnna", "property": "orbital make-up of the electronic states", "method": {"name": "r²SCAN, with Löwdin's projections of the states", "program": "our DFT code", "known_error": "In our tests on 61 crystals, our DFT code and VASP agreed within 0.05 eV on a centre and 1 point on a share nine times in ten, but another choice of orbitals often changes a share by 10 to 60% of itself, and typically moves a centre by 0.1 eV, or by 0.3 for an early metal's d and 0.7 for a metal's p."}, "notes": ["Our DFT code projects the states on free atoms' orbitals, made orthogonal by Löwdin's method, and our own script averages over energy, so counts and shares are approximate.", "A shell's centre is the mean energy of the middle 80% of its filled states, over all its element's atoms, and its marks are the means around their 10% and 90% points. Its count includes its share of the bonds, so a formally empty shell has one too.", "Energies are from the valence-band top, and states are counted down to −12 eV, or −17 for Ga 4s. A shell may have gaps between its marks, so its centre is a mean and needn't be a level. Weight in a distant band can pull a mark far out, and the centre too.", "The shares of the highest filled and the lowest empty state are means over any states that are degenerate with them. Those within 0.3 eV can differ, since a flatter band nearby can outweigh that state.", "The empty d shell of Sr is projected on for the shares, and not for the counts.", "The d shell of Sr is wide enough to take in part of the neighbours' states, so its weight in the filled states can be too high.", "The remaining notes are on the crystal's structure and ground state.", "The gap in r²SCAN is typically 20 to 30% too narrow, by our tests."], "caution": "Some of these results are doubtful; see the notes after them.", "values": {"filled_shells": {"Ga 4s": {"electrons_per_atom": 0.8, "centre_eV": -6.89, "lower_mark_eV": -14.4, "upper_mark_eV": -3.9}, "Ga 4p": {"electrons_per_atom": 1.2, "centre_eV": -3.74, "lower_mark_eV": -11.6, "upper_mark_eV": -1.3}, "N 2p": {"electrons_per_atom": 4.5, "centre_eV": -1.52, "lower_mark_eV": -4.1, "upper_mark_eV": -0.2}}, "shares_within_0.3_eV_of_the_valence_band_top_percent": {"N 2p": 87, "Sr 4d": 7, "Ga 4p": 1, "the rest": 5}, "shares_within_0.3_eV_of_the_conduction_band_bottom_percent": {"Sr 4d": 13, "N 2p": 9, "Ga 4s": 3, "Ga 4p": 2, "the rest": 73}, "shares_of_the_highest_filled_state_percent": {"N 2p": 94, "Sr 4d": 1, "the rest": 4}, "shares_of_the_lowest_empty_state_percent": {"Sr 4d": 11, "N 2p": 4, "Ga 4s": 4, "Ga 4p": 2, "the rest": 79}}, "structure": {"cell": {"a": 5.943, "b": 10.257, "c": 9.535}, "sites": [["Sr", "4c", 0.25, 0, 0.0959], ["Sr", "8e", 0.1093, 0.1545, 0.4126], ["Ga", "4c", 0.25, 0, 0.7704], ["Ga", "4d", 0.6612, 0.25, 0.25], ["N", "8e", 0.0079, 0.0955, 0.6684], ["N", "8e", 0.1254, 0.6469, 0.6245]], "relaxed_in": "r²SCAN", "starting_structure": "a measured one from the Crystallography Open Database"}, "ground_state": {"method": "r²SCAN", "program": "our DFT code", "energy_above_hull_meV_per_atom": 0, "magnetic_order": "none"}, "notes_on_the_results": {"notes": ["What a shell has below the lowest energy that is counted, as in the 2s bands of N, O and F, is left out, so its count can be short. That limit may run through a band here, so the marks and centres of Ga 4p may depend on it.", "The rest of the states lies in shells that aren't named, such as most elements' outer s, or in no orbital, as between the atoms. At the conduction-band bottom it is so large that the named shells are a poor description. Most metals' empty p shells aren't projected on, so their neighbours' counts and shares take in part of that weight.", "The remaining notes are on the crystal's structure and ground state.", "Learned potentials relaxed some other structures of this formula and put them higher, and DFT didn't calculate them, so one may still be lower."]}, "run_times": {"this_property": ["Our DFT code, r²SCAN single point with density of states, 2 runs (36 atoms, 45 k-points, 360-point k-mesh for the density of states): 96 s to 1.8 min each on 16 vCPUs (AMD EPYC).", "Of these, the runs added for the analysis of the shells (methods run: r²SCAN) used 26 vCPU-minutes.", "Of these, the runs added for the analysis of the band edges (methods run: r²SCAN) used 29 vCPU-minutes.", "A calculation may also rest on runs that weren't added for it."]}}